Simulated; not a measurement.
{"formula": "Ba2Au2Bi", "space_group": "Immm", "property": "electric field gradients and quadrupole couplings", "method": {"name": "r²SCAN+rVV10", "program": "dft", "known_error": "These runs use's own PAW data, which differ from the ground state's."}, "notes": ["Spin–orbit coupling is left out, which can move the gradients at and beside Au and Bi. In our tests it moved some heavy elements' by next to nothing, and Bi's in Bi₂Se₃ by over half."], "caution": "Some of these results are doubtful; see the notes after them.", "structure": {"cell": {"a": 5.024, "b": 6.791, "c": 9.032}, "sites": [["Ba", "4i", 0, 0, 0.2924], ["Au", "4g", 0, 0.2946, 0], ["Bi", "2b", 0, 0.5, 0.5]], "relaxed_in": "r²SCAN+rVV10", "starting_structure": "a calculated one from the Alexandria database"}, "values": {"sites": {"Ba": {"Vzz_1e21_V_per_m2": 5.15, "asymmetry": 0.67, "isotope": "137Ba", "quadrupole_coupling_size_MHz": 29.4, "highest_NQR_line_MHz": 15.7}, "Au": {"Vzz_1e21_V_per_m2": 37.2, "asymmetry": 0.35, "isotope": "197Au", "quadrupole_coupling_size_MHz": 492, "highest_NQR_line_MHz": 251}, "Bi": {"Vzz_1e21_V_per_m2": -57.1, "asymmetry": 0.36, "Vzz_axis": "along c", "isotope": "209Bi", "quadrupole_coupling_size_MHz": 583, "highest_NQR_line_MHz": 96.1}}}, "ground_state": {"method": "r²SCAN+rVV10", "program": "dft", "energy_above_hull_meV_per_atom": 63, "magnetic_order": "none"}, "notes_on_the_results": {"notes": ["The gradients are for atoms at rest. Vzz is the tensor's principal value of largest size. A coupling is the size of eQVzz/h, for the isotope's tabulated quadrupole moment Q (Stone, IAEA, INDC(NDS)-0833, 2021, and for Bi arXiv:2503.19488).", "By Löwdin's projections in the DFT code, Bi's p orbital along the axis of Vzz holds 1.35 electrons, and the two across it 1.16 each on average. These counts move charge from anions to cations, so they compare only between sites with like neighbours, and to about 0.03 electron. In our tests an imbalance of under 0.2 electron followed the gradient poorly.", "The gradient at Au is less sure than the known error says. Those of linear gold(I) were 11 to 38% too small, and those of square-planar gold(III) up to 1.9 mm/s off, most of all where the measured one is near zero.", "At Ba and Au, a coarser mesh of k-points may change the gradient by up to a quarter, or by 0.04 × 10²¹ V/m² where it is small."]}, "run_times": {"this_property": ["r²SCAN+rVV10 single point with electric field gradients (5 atoms, 2,592 k-points): 94 s on 4 vCPUs (Intel Xeon).", "r²SCAN+rVV10 single point with electric field gradients on a coarser k-mesh as a check (5 atoms, 1,440 k-points): 24 s on 4 vCPUs (Intel Xeon).", "r²SCAN+rVV10 single point (5 atoms, 576 k-points): 29 s on 4 vCPUs (AMD EPYC).", "Together these used 9.8 vCPU-minutes."]}}